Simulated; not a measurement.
{"formula": "Lu2Mo3O12", "space_group": "Pbcn", "property": "point defect", "of": {"defect": "Mo vacancy", "site_is_one_of": [["Mo", "4c", 0, 0.974, 0.25], ["Mo", "8d", 0.1439, 0.3939, 0.383]]}, "method": {"name": "r²SCAN supercell at one k-point, searched from several starting structures in PBEsol, corrected for its size, and set against HSE06's band edges", "program": "VASP 6.6.1, with our DFT code for the band edges and the permittivity, and pydefect 0.10.1 for the correction"}, "notes": ["Charges from +2 to −6 were calculated, in a supercell of 68 atoms whose images lie 9.9 Å apart. There, at one mean-value k-point, away from Γ, VASP relaxed 73 defect structures with PBEsol, and then, with r²SCAN, the best at each charge that the defect held. A relaxation stops, often at its first step in the second functional, once it is predicted to gain under 4 meV more in the first or 8 meV in the second, and that gain is counted. One that runs out of steps may have up to 50 meV left. The size correction (after Kumagai and Oba) uses a static permittivity of 6.7 to 7.3 by axis.", "Each charge's spin was chosen at a k-point that splits degenerate levels, and in PBEsol unless another came close there, so a higher one may be the true one. Only the nearest neighbours are listed, so longer bonds may be left out.", "The remaining notes are on the crystal's structure and ground state.", "In a wide-gap oxide of Ti, V, Nb, Ta, Mo or W, the gap in r²SCAN is typically 0 to 15% below the measured edge of absorption, by our tests."], "caution": "Some of these results are doubtful; see the notes after them.", "values": {"stable_charges": null, "transition_levels": null, "formation_energy_with_fermi_level_at_valence_band_top_eV": null, "formation_energy_with_fermi_level_in_mid_gap_eV": null}, "structure": {"cell": {"a": 13.753, "b": 9.877, "c": 9.982}, "sites": [["Lu", "8d", 0.1183, 0.2492, 0.0338], ["Mo", "4c", 0, 0.974, 0.25], ["Mo", "8d", 0.1439, 0.3939, 0.383], ["O", "8d", 0.0312, 0.3221, 0.4268], ["O", "8d", 0.0602, 0.1286, 0.8682], ["O", "8d", 0.0858, 0.0778, 0.1684], ["O", "8d", 0.1399, 0.4298, 0.9102], ["O", "8d", 0.1668, 0.3616, 0.2122], ["O", "8d", 0.2364, 0.3216, 0.4826]], "relaxed_in": "r²SCAN", "starting_structure": "a calculated one from the Materials Project"}, "ground_state": {"method": "r²SCAN", "program": "our DFT code", "energy_above_hull_meV_per_atom": 0, "magnetic_order": "none"}, "notes_on_the_results": {"notes": ["The band edges are HSE06's, by our DFT code, 5.5 eV apart. Aligned by the mean electrostatic potential, HSE06's valence-band top lies 0.72 eV below r²SCAN's, and its conduction-band bottom 0.37 eV above r²SCAN's, whose gap is 4.39 eV with the supercell's settings. Unless it is said below, a deep level stays put while those edges move, so its depth changes by that edge's shift.", "The defect's levels aren't settled, since at a charge of −1 and −4 a run didn't finish or didn't settle.", "The study goes on without counting those runs of the defect, so none of the numbers below is settled. That leaves no calculated state at a charge of −1, though one there may be stable. It may lie far lower, so any formation energy below may be far too high, and any charge beyond those that were calculated is a guess. As the Fermi level rises through the gap, the defect's charge goes from +2 to +1, then 0, then −2, then −3, then −4. (+2/+1) lies 1.37 eV above the valence-band top and 4.11 eV below the conduction-band bottom. (+1/0) lies 3.19 eV above the valence-band top and 2.29 eV below the conduction-band bottom. (0/−2) isn't settled: at a charge of −1, a state that holds its hole may be missing. Whatever that state's energy, the charges 0 and −2 cross 3.89 eV above the valence-band top and 1.60 eV below the conduction-band bottom. The charge of 0 may not be stable at all, since the state at a charge of −1 may lie lower. (−2/−3) lies 4.24 eV above the valence-band top and 1.25 eV below the conduction-band bottom. (−3/−4) lies 5.28 eV above the valence-band top and 0.20 eV below the conduction-band bottom.", "At a charge of −4, one O atom nearby moves 1.7 Å, and then has 2 Lu at 2.03 Å, while 4 other O atoms move 1.0 to 1.3 Å, and two O have formed a bond of 1.45 Å. At a charge of −3, with one unpaired electron and 96% of the atoms' spin on two O, one O atom nearby moves 1.8 Å, and then has 2 Lu at 2.04 Å, while 3 other O atoms move 1.1 to 1.3 Å, and two O have formed a bond of 1.34 Å. At a charge of −2, one O atom nearby moves 1.9 Å, and then has 1 O at 1.51 Å, while 2 other O atoms move 1.0 to 1.2 Å, and 3 atoms have between them formed 2 O–O bonds of 1.44 to 1.51 Å. At a charge of 0, with two unpaired electrons and 76% of the atoms' spin on two O, one O atom nearby moves 2.8 Å, into the empty site, and then has 1 O at 1.28 Å, and 4 atoms have between them formed 2 O–O bonds of 1.28 to 1.39 Å. At a charge of +1, with one unpaired electron and 86% of the atoms' spin on three O, one O atom nearby moves 2.3 Å, into the empty site, and then has 1 O at 1.28 Å, while one other O atom moves 1.2 Å towards the site, and 4 atoms have between them formed 2 O–O bonds of 1.28 to 1.31 Å.", "Formation energy, not settled: 6.83 eV with the Fermi level in mid-gap (2.71 eV at the valence-band top and 2.63 eV at the conduction-band bottom), under the conditions of growth that favour the defect most, with a chemical potential, counted from the element at 0 K, of −5.45 eV for Mo, in equilibrium with O₂ gas at 1000 K and 1 bar and solid Lu₂MoO₆ from the Materials Project. Under the conditions that favour it least, it costs 3.96 eV more.", "At a charge of 0 the defect can capture a hole from the valence-band top, which frees 3.19 eV. Its luminescence isn't settled, since its levels aren't, so these numbers are only for information. The atoms then move, by 10.8 amu^½ Å in mass-weighted distance, and give 0.96 eV to phonons, so the emission peaks at 2.23 eV. Of that relaxation, 0.36 eV is the correction for the cell's size, mostly for the ions' polarisation beyond it. The motion and its forces are only those within the cell. By the forces that set off that motion, the phonons' mean energy is 114 meV, and so the Huang–Rhys factor is 8.4. That makes the band 0.78 eV wide at half its height in the cold, and 0.79 eV at 300 K. The two states' parabolas cross 1.3 eV up, which is the classical barrier to capture without light. Any error in HSE06's gap passes into these energies.", "At a charge of −2 and −4 at least one starting structure didn't settle, or rearranged the whole cell, and is left out. It didn't settle on every site, so a lower one may have been missed. At a charge of −4 or above, the vacancy's holes can bond the anions around it in many ways. So further starting structures brought those anions together, or moved one towards the empty site. The most promising new structures, if any, were also relaxed in r²SCAN, and count where it finds them clearly lower. A still lower one isn't ruled out. That near the conduction-band bottom, and at so high a charge, (−3/−4) may not lie in the gap at all, given the error of the correction for the cell's size.", "These further numbers aren't settled. With a calculated band mass of 8.2 free-electron masses, a hydrogen-like model would bind the hole at a charge of −1 by roughly 9.1 eV, though it doesn't hold for so tight an orbit."], "on_the_method": {"known_error": "This sort of defect wasn't checked systematically, but donors' levels deeper than 0.1 eV were 0.4 eV from measured ones on average, and anion vacancies' 0.6 eV; formation energies were 0.5 eV off for Schottky and Frenkel pairs, nearly all in halides, and a like calculation of neutral oxygen vacancies was 0.8 eV off."}}, "run_times": {"this_property": ["Our DFT code, r²SCAN single point (68 atoms, 8 k-points): 43 s on 4 vCPUs (Intel Xeon 6975P-C).", "Our DFT code, HSE06 single point with band energies (68 atoms, 4 k-points, bands at 4 k-points): 17 min on 32 vCPUs (AMD EPYC).", "Our DFT code, r²SCAN single point with band energies (68 atoms, 3×3×3 k-mesh, bands at 4 k-points): 2.1 min on 4 vCPUs (Intel Xeon Platinum 8259CL).", "Our DFT code, r²SCAN DFPT Γ-point phonons, permittivity and Born charges with their ground state (68 atoms, 8 k-points, further k-points of its own for the field's response): 8.0 min on 16 vCPUs (AMD EPYC).", "pydefect, finite-size charge corrections, 61 runs: 1 to 3 s each on 4 vCPUs, summing to 2.1 min.", "Its runs, timed or not, include those on the perfect crystal, and any on an element, but not those behind its hull of competing phases."]}}